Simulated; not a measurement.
{"formula": "LuFeC2", "space_group": "Amm2", "property": "relaxed structure and formation energy", "method": {"name": "r²SCAN", "program": "dft", "known_error": "On magnetic metals in our tests, it missed measured formation enthalpies by 0.08 eV per atom and volumes by 2% on average. Its competing phases and elements may have used one too. Put on one zero, their energies agreed within 0.13 meV per atom in nine of ten, but about one magnetic run in fifty ended in another state."}, "notes": ["A learned potential took the relaxation's first steps, and DFT finished it. No distortion of lower symmetry was looked for, except any that an order of spins or orbitals brings, so the crystal may be unstable against one.", "The hull is built from a list of measured and predicted phases of these elements, in the same method. Most of those were relaxed by a learned potential and then loosely by DFT, which in a few left the potential's cell as it was.", "In our tests the cohesive energies of 22 transition metals missed by 0.4 eV per atom on average, and a compound carries its elements' errors in proportion.", "The states at the Fermi level are averaged over about 0.1 eV.", "Our list of phases has no other structure of this formula, so none was compared.", "r²SCAN puts the magnetic metals Cr, Fe and Co too low in energy beside many of their compounds, so one that has been made can seem unstable, most of all where that element is among its competing phases. In our tests, the formation energies of CoSb, Co₂P, Zr₂Co, HfCo₂, FeGe, FeSi and Cr₃Si lay about 0.1 to 0.2 eV per atom above measured ones, but those of Pt's alloys with Cr or Fe (CrPt₃, FePt, FePt₃ and Fe₃Pt) lay about as far below.", "r²SCAN can give a metal moments that are too large, or that the real one lacks, and can choose the wrong order."], "caution": "Some of these results are doubtful; see the notes after them.", "structure": {"cell": {"a": 3.462, "b": 4.506, "c": 5.921}, "sites": [["Lu", "2a", 0, 0, 0], ["Fe", "2b", 0.5, 0, 0.3989], ["C", "4e", 0.5, 0.1562, 0.7081]], "relaxed_in": "r²SCAN", "before_relaxation": {"source": "a calculated one from the Materials Project", "space_group": "Amm2", "cell": {"a": 3.454, "b": 4.498, "c": 5.913}, "sites": [["Lu", "2a", 0, 0, 0], ["Fe", "2b", 0.5, 0, 0.399], ["C", "4e", 0.5, 0.1565, 0.7085]]}}, "values": {"formation_energy_eV_per_atom": -0.262, "energy_above_hull_meV_per_atom": 48, "cohesive_energy_eV_per_atom": 6.32, "band_gap_eV": 0.0, "states_at_fermi_level_per_eV_per_atom": 0.41, "unenhanced_sommerfeld_coefficient_mJ_per_K2_per_mol_of_atoms": 0.98, "density_g_per_cm3": 9.16, "volume_Å3_per_atom": 11.55, "magnetic_order": "ferromagnetic", "kind_of_order_is_decided_in_this_method": false, "net_moment_μB_per_formula_unit": 1.7, "dimensions_of_bonding": 3, "is_polar": true, "nearest_neighbours_Å": {"C–C": 1.41, "Fe–C": 1.92, "Lu–C": 2.55}, "neighbours": {"Lu": "8 C (4 at 2.55 and 4 at 2.63 Å) and 6 Fe (4 at 2.90 and 2 at 2.93 Å)", "Fe": "4 C (2 at 1.92 and 2 at 1.96 Å) and 6 Lu (4 at 2.90 and 2 at 2.93 Å)", "C": "1 C at 1.41 Å, 2 Fe at 1.92 and 1.96 Å and 4 Lu (2 at 2.55 and 2 at 2.63 Å)"}, "shortest_distances_of_other_pairs_Å": {"Lu–Lu": 3.46, "Fe–Fe": 3.46}, "lowest_mixture_of_other_formulas": [{"formula": "Lu4C7", "space_group": "P2_1/c", "share_of_atoms": 0.688, "formation_energy_eV_per_atom": -0.452, "structure_is_from": "the Materials Project"}, {"formula": "Fe", "share_of_atoms": 0.25}, {"formula": "C", "share_of_atoms": 0.062}], "energy_above_that_mixture_meV_per_atom": 48}, "notes_on_the_results": {"notes": ["The formation energy is relative to hcp Lu (ferromagnetic in r²SCAN, unlike the real metal; the moments lower it by about 25 meV per atom), ferromagnetic bcc Fe and graphite.", "The relaxed crystal is itself among the listed phases, one from the Materials Project, and the Materials Project or the COD lists a sample in its space group.", "The magnetic order is undecided, since the lowest states are too close to rank with confidence."]}, "run_times": {"relaxation_and_ground_state": ["r²SCAN single point, 19 runs: from 7 s (4 atoms, 192 k-points, spin-polarised) to 5.5 min (8 atoms, 2,592 k-points, spin-polarised) on 4 vCPUs, summing to 13 min.", "r²SCAN relaxation, 4 runs (spin-polarised): from 34 s (4 atoms, 900 k-points, 7 steps) to 92 s (4 atoms, 4,500 k-points, 4 steps) on 4 vCPUs (Intel Xeon), summing to 3.5 min.", "r²SCAN relaxation, 2 runs (spin-polarised): 36 s (4 atoms, 5,184 k-points, 5 steps) and 58 s (16 atoms, 192 k-points, 8 steps) on 16 vCPUs.", "r²SCAN single point with band energies (4 atoms, 5,184 k-points, bands at 726 k-points, spin-polarised): 72 s on 4 vCPUs (Intel Xeon 6975P-C).", "Together these used 97 vCPU-minutes."]}}